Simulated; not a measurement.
{"formula": "C8H6Cl2Cu2N4", "space_group": "P2_1/c", "property": "band gap", "method": {"name": "HSE06, without phonons or spin–orbit coupling, but for the values that name the coupling", "program": "dft", "known_error": "In our tests on 80 compounds of Cu or Ag, HSE06 missed the measured gap by 0.35 eV on average, and was usually too narrow."}, "notes": ["HSE06's band edges were sought on its k-mesh, at points where the ground state's bands lie at or near their edges, and where its own levels pointed to a narrower gap. So a place that symmetry doesn't fix is usually taken from those bands, and is only rough.", "Coordinates of k are in the reciprocal axes of the conventional cell.", "The remaining notes are on the crystal's structure and ground state.", "r²SCAN binds monovalent Cu in halides too weakly against divalent Cu and the metal, by 0.3 to 0.5 eV for each Cu atom in our tests against measurement. So it makes the real CuCl, CuBr and CuI unstable, and halides with less Cu too stable."], "structure": {"cell": {"a": 6.293, "b": 13.279, "c": 6.542, "beta": 114.44}, "sites": [["Cu", "4e", 0.0338, 0.2291, 0.218], ["C", "4e", 0.1991, 0.5452, 0.254], ["C", "4e", 0.3076, 0.6148, 0.9293], ["C", "4e", 0.3472, 0.0124, 0.6949], ["C", "4e", 0.415, 0.5249, 0.0317], ["N", "4e", 0.1095, 0.6334, 0.1572], ["N", "4e", 0.1573, 0.6654, 0.9852], ["H", "4e", 0.1472, 0.5206, 0.3847], ["H", "4e", 0.3411, 0.6498, 0.7958], ["H", "4e", 0.4053, 0.0839, 0.779], ["Cl", "4e", 0.2762, 0.1838, 0.0522]], "relaxed_in": "r²SCAN+rVV10", "starting_structure": "a measured one from the Crystallography Open Database"}, "values": {"band_gap_eV": 1.71, "gap_type": "indirect", "valence_top_at": "zone-boundary point k = (0.5, 0, 0)", "conduction_bottom_at": "near k = (0.09, 0, 0.45)", "least_direct_gap_eV": 1.78, "least_direct_gap_at": "zone-boundary point k = (0, 0.5, 0.5)", "band_gap_with_spin_orbit_eV": 1.68}, "ground_state": {"method": "r²SCAN+rVV10", "program": "dft", "energy_above_hull_meV_per_atom": 297, "band_gap_eV": 0.83, "magnetic_order": "none"}, "notes_on_the_results": {"notes": ["The gap with spin–orbit coupling is HSE06's, less the 0.03 eV that the coupling takes from the gap in r²SCAN on this structure.", "The remaining notes are on the crystal's structure and ground state.", "Its volume ends 5% smaller than in the measured structure from which it began. The calculation leaves out thermal and zero-point expansion."]}, "run_times": {"this_property": ["HSE06 single point with band energies (44 atoms, 30 k-points, bands at 9 k-points): 79 s on 32 vCPUs (AMD EPYC).", "r²SCAN single point (44 atoms, 20 k-points): 19 s on 4 vCPUs (AMD EPYC).", "r²SCAN single point (44 atoms, 84 k-points): 16 s on 16 vCPUs (AMD EPYC).", "r²SCAN single point with band energies, 3 runs (44 atoms, 48 k-points): from 13 s (bands at 10 k-points) to 27 s (bands at 110 k-points) on 16 vCPUs (AMD EPYC), summing to 60 s.", "r²SCAN+SOC single point with band energies (44 atoms, 30 k-points, with a search for the band edges over many further k-points): 49 s on 16 vCPUs (AMD EPYC).", "Together these used 77 vCPU-minutes.", "Of these, the runs added for a study of the band edges with spin–orbit coupling (methods run: r²SCAN, r²SCAN+SOC) used 35 vCPU-minutes.", "A calculation may also rest on runs that weren't added for it."]}}